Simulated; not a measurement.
{"formula": "TaPt6Cu", "space_group": "P4/mmm", "property": "optical response and colour of a metal", "method": {"name": "r²SCAN", "program": "dft", "known_error": "In our tests on 21 metals, its reflectance near 633 nm missed the measured one by 4 percentage points in the median, but by 19 to 28 in copper, TiN and AuAl₂, and in an earlier test by 38 in VN."}, "notes": ["The spectrum is that of independent particles, without local fields or spin–orbit coupling. The free electrons' damping isn't calculated, but taken as 0.1 eV. The transitions between bands are smeared by 0.1 eV, and their lifetimes, which would smooth peaks and dips, are left out.", "A reflectance is a flat surface's at normal incidence, and the colour is that of its mirror reflection in daylight. They and ε are means over polarisations. The film is free-standing and has that mean ε, and the sunlight is AM1.5G. The sphere is far smaller than the wavelength, and a value for a range is a mean over photon energy. The dip is the lowest clear local minimum from 390 to 750 nm, and its place is only rough.", "The lowest plasmon is taken as the first energy at which ε₁ rises through zero with an ε₂ under 2, or under 5 if that zero is sharp."], "structure": {"cell": {"a": 3.944, "c": 7.721}, "sites": [["Ta", "1a", 0, 0, 0], ["Pt", "1c", 0.5, 0.5, 0], ["Pt", "1d", 0.5, 0.5, 0.5], ["Pt", "4i", 0, 0.5, 0.2499], ["Cu", "1b", 0, 0, 0.5]], "relaxed_in": "r²SCAN", "starting_structure": "a guess, made by putting other elements into another crystal's structure, and relaxing or resizing it with learned potentials"}, "values": {"unscreened_plasma_energy_of_free_electrons_eV": 4.46, "least_unscreened_plasma_energy_over_polarisations_eV": 4.05, "polarisation_of_plasmon_and_onset": "across c", "lowest_plasmon_eV": null, "interband_onset_eV": null, "reflectance_percent": {"450 nm": 67, "550 nm": 65, "633 nm": 61, "650 nm": 60}, "permittivity_at_633_nm": {"ε1": 11, "ε2": 38}, "dip_in_reflectance": {"wavelength_nm": 720, "reflectance_percent": 58}, "interband_ε2": {"0.5 eV": 29, "0.75 eV": 38, "1 eV": 46, "1.25 eV": 44, "1.5 eV": 38, "2 eV": 39, "3 eV": 17, "5 eV": 8.0}, "colour_CIELAB": {"L*": 84, "a*": -3, "b*": -1, "C*": 3}, "sunlight_absorbed_by_an_opaque_piece_percent": 37, "daylight_through_a_10_nm_film_percent": 9, "width_of_hyperbolic_range_eV": 0.0, "absorption_of_a_small_sphere_in_water_um2_per_um3": {"400 to 700 nm": 9.0, "700 to 1350 nm": 3.3}, "mean_interband_ε2_from_800_to_2500_nm": 40}, "ground_state": {"method": "r²SCAN", "program": "dft", "energy_above_hull_meV_per_atom": 0, "magnetic_order": "none"}, "notes_on_the_results": {"notes": ["The free electrons' plasma energy is 4.46 eV (4.7 across c and 4.0 along c). The plasmon is given for light polarised across c, where the crystal conducts best. That polarisation's ε₁ first rises through zero at 0.70 eV, but with an ε₂ of 42 that is too damped to count as a plasmon. That polarisation has no plasmon up to 24 eV.", "Up to 8 eV, the mean ε₂ of the transitions between bands has local peaks of 45 at 1.1 eV and 42 at 2.2 eV. For light polarised across c, the ε₂ of the transitions between bands is already over 1 at 0.3 eV, the lowest energy that is looked at, so no onset is given.", "At 633 nm, depending on the polarisation, it reflects 63% across c and 58% along c, a contrast of 5 points.", "The absorption of a small sphere of it in water has no strong, clear peak between 0.5 and 5 eV, but rises to 62 μm² per μm³ by 5 eV. The sphere's plasmon needs ε₁ near −3.5 and a small ε₂.", "From 7.12 eV to 7.57 eV, ε₁ is negative for one polarisation and positive for another, and that is the widest of several such stretches. But to count as hyperbolic it has to be larger in size than ε₂ in both, and no such range is 0.05 eV wide. Within that stretch it comes nearest at 7.28 eV, where ε is 0.26 + 4.7i across c and −0.31 + 4.3i along c."]}, "run_times": {"this_property": ["r²SCAN single point with independent-particle optics (8 atoms, 486 k-points, 144 bands, k·p interpolation between the k-points): 1.7 min on 4 vCPUs (AMD EPYC)."]}}